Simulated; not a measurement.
{"film": "organosilicate glass (SiCOH) with one methyl group to three Si", "guest": "Ca", "method": "Plane-wave PAW DFT in our DFT code, at Γ, in fixed periodic cells with one added atom of the guest. Many starts were proposed by a learned potential, and r²SCAN found every structure here, with a cutoff of 330 eV, coarse grids and a held total spin. Energies are single points at those structures, with a free spin and the program's search for lower electronic states, in r²SCAN, r²SCAN+rVV10 and PBEsol at 570 eV, and in HSE06 and DD-PBE0 at 510 eV. (The cutoffs are smooth, and the program's warnings quote their upper ends, 10% higher.) Another method may prefer another site, spin or path than r²SCAN's. DD-PBE0 is PBE0 with 1/ε∞ of exact exchange, here 0.48. A full shell with a wide gap was tested for a magnetic state only in r²SCAN. There is no spin–orbit coupling, and no thermal or zero-point term. A cell's highest filled and lowest empty Kohn–Sham levels are given where they lie at the guest, shifted for its images, which can put them outside the gap.", "cells": "The film is modelled by 5 periodic cells, with no surface, which were chosen from 12 for a low energy and a wide gap. Each was built from chosen groups, with no dangling bond, by Wooten, Winer and Weaire's bond switching on our own rough springs, at a chosen 1.72 g/cm³, so its chemistry is assumed, and a deposited film has more defects. The learned potential PET-MAD-S 1.6 then relaxed each, with or without a brief anneal, and kept whichever of 60 or more local disturbances lowered it, and r²SCAN+rVV10 relaxed it to zero stress. This record uses 3 of them.", "check_against_measurements": "We found no measured energy of solution or charge level to check these against. Ten ions' bonds in silica, two silicate glasses and As₂Se₃ were a mean of 3.7% from those in X-ray absorption, and mostly too long, which missed our mark of 3%. The measured ions have compensating charges nearby, which these lack, and six are in a glass of another composition.", "known_errors": "Cells scatter by a median 0.14 eV, and in 10 trials another seed's first search moved the stablest energy by a mean of 0.15 eV (each about 6% of a typical one), and at worst by 0.65 eV. In cells four times as large, 9 energies at charge +1 moved by a mean of 0.02 eV (about 1%), 16 at +2 by 0.10 eV (2%), and 10 at higher charges by 0.25 eV (5%), and at worst by 0.53 eV. About a tenth of charged sites have a potential that is centred away from the guest, and can be further off. VASP's r²SCAN, at the same structures, differed from 21 energies of solution by a mean of 0.04 eV (1.5%). A search twice as hard found a site over 0.1 eV lower for 16 of 81 charges, and ended that much higher for 3. Real films have rarer and deeper sites, and other defects, than a few small cells do, and their density may differ.", "film_alone": {"atoms_in_a_cell": {"Si": 30, "C": 10, "O": 55, "H": 30}, "density_g_per_cm3": 1.79, "r²SCAN_permittivity_at_Γ_as_a_median_of_three_cells": {"static": 3.27, "optical": 2.07}, "gap_at_Γ_eV": {"r²SCAN": 6.36, "r²SCAN+rVV10": 6.22, "PBEsol": 5.68, "HSE06": 7.25, "DD-PBE0": 10.12}}, "definitions": "An energy of solution is that of moving one atom from its own crystal (fcc Ca, relaxed in each semilocal method on a dense mesh), or from the vacuum, to the lowest site found in a cell. Any electrons go to or from the middle of that method's gap. A real contact sets another Fermi level, and each eV higher adds the charge × 1 eV, so a negative energy needn't mean that the metal dissolves. A charge is the whole cell's, and needn't be the guest's oxidation state. Its images are corrected by Kumagai and Oba's scheme. Charges from 0 to +2 were tried. A learned potential relaxed over 100 starts in a cell, in its voids and its bonds, and at each charge r²SCAN relaxed the lowest few and some others. The guest replaces no atom, so a slow reaction with the film could end lower. A charge has values only if r²SCAN leaves no loose electron, hole or spin in the film in at least half of the cells, though the film's own bonds may take up or give a pair of electrons. A level under 0 or over the gap lies in a band. Two of the film's atoms count as bonded up to 0.33 Å over their covalent radii's sum, unless both are Si, Ge, B or P and they share two or more N, O or C neighbours. A bond is listed as broken or made only if their distance also changes by over 0.5 Å, and a metal's contacts with metals, Si or Ge aren't listed.", "stablest_charge_at_mid-gap": {"r²SCAN": "+2", "r²SCAN+rVV10": "+2", "PBEsol": "+2", "HSE06": "+2", "DD-PBE0": "+2"}, "its_mean_energy_of_solution_eV": {"from_its_crystal": {"r²SCAN": -1.32, "r²SCAN+rVV10": -1.58, "PBEsol": -1.23}, "from_the_free_atom": {"r²SCAN": -3.43, "r²SCAN+rVV10": -3.82, "PBEsol": -3.34, "HSE06": -3.46, "DD-PBE0": -4.17}}, "mean_charge_levels_over_the_valence_edge_eV": {"r²SCAN": {"+2/0": 3.64}, "r²SCAN+rVV10": {"+2/0": 3.65}, "PBEsol": {"+2/0": 3.26}, "HSE06": {"+2/0": 4.35}, "DD-PBE0": {"+2/0": 6.24}}, "methods_agree_on": {"the_stablest_charge": true, "the_sign_from_its_crystal": true, "the_sign_from_the_free_atom": true}, "by_charge": {"0": {"mean_from_its_crystal_eV": {"r²SCAN": -0.41, "r²SCAN+rVV10": -0.51, "PBEsol": -0.39}, "mean_from_the_free_atom_eV": {"r²SCAN": -2.51, "r²SCAN+rVV10": -2.74, "PBEsol": -2.49, "HSE06": -2.0, "DD-PBE0": -1.81}, "r²SCAN_lowest_sites": {"cell 1": {"from_its_crystal_eV": -0.12, "film's_bonds_changed": {"broken": {"Si–O": 1}}, "neighbours_Å": "O 2.13, O 2.53, O 2.63, O 2.67, O 2.68, O 2.75, Si 2.95", "guest's_Bader_charge_e": 1.58, "cell's_moment_μB": 0, "highest_filled_level": {"over_the_film's_valence_edge_eV": 3.68, "share_on_the_guest": 0.14}, "atoms_within_3.6_Å_of_the_guest_xyz": "O 1.31 1.62 0.42; O -1.21 1.73 -1.41; O -1.51 1.84 1.12; O -1.85 -1.19 1.51; O 0.16 0.12 -2.67; O -2.24 -1.28 -0.97; Si 1.80 -2.08 1.04; O -0.57 0.48 3.08; Si -1.81 2.67 -0.25; Si -0.46 1.63 -2.86; Si -3.04 -1.50 0.44; Si -0.87 2.02 2.63; O 1.38 -2.17 -2.35; Si -1.54 -0.82 3.08; Si 1.72 2.74 1.46"}, "cell 2": {"from_its_crystal_eV": -0.52, "film's_bonds_changed": {"broken": {"Si–O": 1}}, "neighbours_Å": "O 2.11, O 2.31, O 2.34, O 2.53, O 2.56", "guest's_Bader_charge_e": 1.64, "cell's_moment_μB": 0, "highest_filled_level": {"over_the_film's_valence_edge_eV": 2.82, "share_on_the_guest": 0.01}, "atoms_within_3.6_Å_of_the_guest_xyz": "O 0.09 -1.75 -1.18; O -1.38 1.73 -0.67; O 1.13 1.96 -0.61; O 0.67 -0.57 2.37; O -1.57 -1.32 1.53; O 0.61 0.04 -3.00; Si 0.77 -1.55 -2.59; Si -0.37 -1.84 2.53; Si -0.24 3.00 -1.21; O -3.22 0.46 0.60; O 3.14 0.38 -1.17; Si -3.00 1.68 -0.47; Si 2.67 1.94 -1.11; Si -2.93 -0.46 1.87"}, "cell 3": {"from_its_crystal_eV": -0.6, "film's_bonds_changed": {"broken": {"Si–O": 2}, "made": {"Si–Si": 1}}, "neighbours_Å": "O 2.08, O 2.12, O 2.62, O 2.63, O 2.75, O 2.76", "cell's_moment_μB": 0, "atoms_within_3.6_Å_of_the_guest_xyz": "O -0.68 1.88 0.55; O 1.96 0.45 -0.67; O -0.62 -2.54 0.19; O -1.18 -1.36 -1.91; O -0.80 1.16 -2.36; O -0.28 -1.40 2.36; H -2.99 -0.08 1.04; Si -1.28 -0.21 -3.07; Si -0.94 -2.90 -1.38; Si -0.15 -2.92 1.70; Si 2.61 1.68 -1.42; H 1.72 1.42 2.67"}}}, "+1": {"mean_from_its_crystal_eV": {"r²SCAN": -0.38, "r²SCAN+rVV10": -0.56, "PBEsol": -0.24}, "mean_from_the_free_atom_eV": {"r²SCAN": -2.48, "r²SCAN+rVV10": -2.79, "PBEsol": -2.35, "HSE06": -2.18, "DD-PBE0": -2.36}, "r²SCAN_lowest_sites": {"cell 1": {"from_its_crystal_eV": -0.41, "charge_correction_in_that_eV": 0.46, "film's_bonds_changed": {"broken": {"Si–O": 1}}, "neighbours_Å": "O 2.08, O 2.48, O 2.59, O 2.63, O 2.71, O 2.77, O 2.83", "guest's_Bader_charge_e": 1.66, "cell's_moment_μB": 1.0, "guest's_Hirshfeld_moment_μB": 0.01, "highest_filled_level": {"over_the_film's_valence_edge_eV": 1.49, "share_on_the_guest": 0.0}, "lowest_empty_level": {"over_the_film's_valence_edge_eV": 4.01, "share_on_the_guest": 0.01}, "atoms_within_3.6_Å_of_the_guest_xyz": "O 1.24 1.53 0.64; O -1.26 1.77 -1.20; O 0.04 0.22 -2.58; O 1.82 -1.86 -0.40; O -2.27 -1.27 -0.77; O -1.62 1.83 1.29; O -1.93 -1.13 1.72; Si -0.62 1.74 -2.71; Si -1.93 2.69 -0.05; O -0.69 0.52 3.31; H 0.09 -2.96 1.77; Si -3.12 -1.41 0.63; Si 1.59 2.77 1.59; O 2.73 -1.20 2.00"}, "cell 2": {"from_its_crystal_eV": -0.36, "charge_correction_in_that_eV": 0.51, "film's_bonds_changed": "none", "neighbours_Å": "O 2.40, O 2.45, O 2.48, O 2.70, O 2.80", "guest's_Bader_charge_e": 1.19, "cell's_moment_μB": 1.0, "guest's_Hirshfeld_moment_μB": 0.51, "highest_filled_level": {"over_the_film's_valence_edge_eV": 4.3, "share_on_the_guest": 0.41}, "atoms_within_3.6_Å_of_the_guest_xyz": "O 2.39 -0.23 -0.02; O -1.77 -1.58 -0.60; O -1.78 -0.45 1.67; O 1.61 2.16 0.11; O 1.24 -2.27 -1.08; Si -2.50 -1.68 0.87; O 0.19 -0.28 3.17; Si 2.96 1.31 -0.19; Si 2.70 -1.78 -0.54; H -1.38 3.27 -0.10; Si -1.43 -0.09 3.25"}, "cell 3": {"from_its_crystal_eV": -0.36, "charge_correction_in_that_eV": 0.48, "film's_bonds_changed": {"broken": {"Si–O": 1}}, "neighbours_Å": "O 2.06, O 2.46, O 2.56, O 2.63, O 2.72, O 2.96", "guest's_Bader_charge_e": 1.66, "cell's_moment_μB": 1.0, "guest's_Hirshfeld_moment_μB": 0.01, "highest_filled_level": {"over_the_film's_valence_edge_eV": 1.28, "share_on_the_guest": 0.01}, "lowest_empty_level": {"over_the_film's_valence_edge_eV": 4.05, "share_on_the_guest": 0.01}, "atoms_within_3.6_Å_of_the_guest_xyz": "O 1.87 0.57 -0.64; O -1.27 1.95 0.79; O -0.68 -1.38 -2.04; O 0.46 -1.54 2.09; O -0.30 -2.70 0.01; H -2.69 -0.80 0.73; O -0.32 1.07 -2.74; H -2.97 0.19 -0.74; C -3.22 0.07 0.32; Si -0.37 -2.95 -1.61; Si 0.57 -3.04 1.37; Si -0.66 -0.40 -3.35; O -0.57 0.41 3.42; Si -2.85 1.62 1.24; Si 2.92 1.37 -1.54"}}}, "+2": {"mean_from_its_crystal_eV": {"r²SCAN": -1.32, "r²SCAN+rVV10": -1.58, "PBEsol": -1.23}, "mean_from_the_free_atom_eV": {"r²SCAN": -3.43, "r²SCAN+rVV10": -3.82, "PBEsol": -3.34, "HSE06": -3.46, "DD-PBE0": -4.17}, "r²SCAN_lowest_sites": {"cell 1": {"from_its_crystal_eV": -1.26, "charge_correction_in_that_eV": 1.89, "film's_bonds_changed": "none", "neighbours_Å": "O 2.37, O 2.38, O 2.39, O 2.45, O 2.51, O 2.61, O 2.73", "guest's_Bader_charge_e": 1.67, "cell's_moment_μB": 0, "atoms_within_3.6_Å_of_the_guest_xyz": "O -0.65 2.00 -1.11; O 1.86 0.62 1.35; O -1.79 -1.49 -0.56; O 0.38 0.23 -2.41; O -1.00 1.87 1.34; O 2.17 -1.45 -0.13; O -1.60 -1.07 1.94; Si 2.48 -0.93 1.41; Si -2.74 -1.35 0.80; Si -1.36 2.86 0.07; Si -0.17 1.78 -2.67; H 0.57 -2.29 2.27; Si -2.26 -1.57 -2.16; Si 0.51 -1.19 -3.28; O -0.31 0.54 3.48; H 1.56 3.20 -0.43; Si -0.48 2.05 2.90"}, "cell 2": {"from_its_crystal_eV": -1.52, "charge_correction_in_that_eV": 1.93, "film's_bonds_changed": "none", "neighbours_Å": "O 2.40, O 2.43, O 2.47, O 2.51, O 2.53, O 2.53, O 2.83", "guest's_Bader_charge_e": 1.69, "cell's_moment_μB": 0, "atoms_within_3.6_Å_of_the_guest_xyz": "O 1.95 -0.69 -1.23; O -2.19 1.02 -0.32; O -1.27 -1.97 0.80; O -0.76 1.95 1.38; O 0.78 0.23 2.39; O -1.03 -1.61 -1.66; O 1.30 1.64 -1.91; Si 0.44 1.86 2.47; Si 1.75 0.22 -2.59; Si -2.14 -2.24 -0.60; Si -2.38 1.87 1.10; O 0.51 -0.43 -3.39; O 1.52 -3.15 -0.72; Si 2.76 -2.12 -0.87; Si -3.38 0.30 -1.20"}, "cell 3": {"from_its_crystal_eV": -1.19, "charge_correction_in_that_eV": 1.96, "film's_bonds_changed": "none", "neighbours_Å": "O 2.40, O 2.45, O 2.45, O 2.45, O 2.52", "guest's_Bader_charge_e": 1.7, "cell's_moment_μB": 0, "atoms_within_3.6_Å_of_the_guest_xyz": "O -0.92 2.07 0.81; O 0.06 -2.44 -0.08; O -0.36 -1.17 -2.12; O 1.24 2.07 -0.40; O 0.69 -1.34 2.02; H -2.54 -0.52 0.68; H -2.69 0.50 -0.80; H 2.38 -0.56 -1.53; C -2.97 0.39 0.25; H 3.08 -0.20 0.09; O -0.05 1.28 -2.87; Si 0.27 3.13 0.43; C 3.08 0.08 -0.97; Si -0.06 -2.76 -1.69; Si 0.84 -2.86 1.33; Si -2.53 1.91 1.22; O -0.29 0.60 3.39; Si -0.38 -0.20 -3.46; Si 2.69 1.87 -1.24"}}}}, "run_times": ["the guest's starting places, by geometry alone, 3 runs: 38 to 41 s each on 4 vCPUs (Intel Xeon).", "relaxations with a learned potential, and not DFT, 18 runs (126 atoms): 6 to 41 s each on one shared H100.", "relaxations at each charge, in r²SCAN at the searches' cutoff, in our DFT code, 3 runs (126 atoms): 1,314 to 1,336 s each on 8 vCPUs (Intel Xeon).", "single points in r²SCAN, then r²SCAN+rVV10, then PBEsol, with the search for lower states, in our DFT code, 12 runs (125 to 126 atoms): 50 to 288 s each on 8 vCPUs (AMD EPYC, Intel Xeon).", "single points in HSE06, then DD-PBE0, with the search for lower states, in our DFT code, 3 runs (125 atoms): 14 to 23 s each on one H200.", "single points in HSE06, then DD-PBE0, with the search for lower states, in our DFT code, 9 runs (126 atoms): 15 to 37 s each on one H100.", "relaxations of the film with the guest taken out, in r²SCAN at the searches' cutoff, in our DFT code, 3 runs (125 atoms): 714 to 1,334 s each on 4 vCPUs (Intel Xeon).", "the free atom in r²SCAN, in our DFT code (1 atoms): 54 s on 8 vCPUs (AMD EPYC).", "the free atom in r²SCAN+rVV10, in our DFT code (1 atoms): 56 s on 8 vCPUs (AMD EPYC).", "the free atom in PBEsol, in our DFT code (1 atoms): 7 s on 8 vCPUs (AMD EPYC).", "the free atom in HSE06, in our DFT code (1 atoms): 33 s on 8 vCPUs (AMD EPYC).", "the free atom in DD-PBE0, in our DFT code (1 atoms): 63 s on 8 vCPUs (AMD EPYC).", "the guest's own crystal, relaxed in r²SCAN, in our DFT code (1 atoms): 35 s on 8 vCPUs (AMD EPYC).", "the guest's own crystal, relaxed in r²SCAN+rVV10, in our DFT code (1 atoms): 47 s on 8 vCPUs (AMD EPYC).", "the guest's own crystal, relaxed in PBEsol, in our DFT code (1 atoms): 14 s on 8 vCPUs (AMD EPYC)."]}